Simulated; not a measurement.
{"formula": "Cu2CdSiSe4", "space_group": "Pmn2_1", "property": "point defect", "of": {"defect": "Cu on Si's site"}, "method": {"name": "r²SCAN supercell at one k-point, searched from several starting structures in PBEsol, corrected for its size, and set against HSE06's band edges", "program": "VASP 6.6.1, with our DFT code for the band edges and the permittivity, and pydefect 0.10.1 for the correction", "known_error": "This sort of defect wasn't checked systematically, but donors' levels deeper than 0.1 eV were 0.4 eV from measured ones on average, and anion vacancies' 0.6 eV; formation energies were 0.5 eV off for Schottky and Frenkel pairs, nearly all in halides, and a like calculation of neutral oxygen vacancies was 0.8 eV off."}, "notes": ["Charges from +3 to −3 were calculated, in a supercell of 48 atoms whose images lie 9.5 Å apart. There, at one mean-value k-point, away from Γ, VASP relaxed 19 defect structures with PBEsol, and then, with r²SCAN, the best at each charge that the defect held. A relaxation stops, often at its first step in the second functional, once it is predicted to gain under 4 meV more in the first or 8 meV in the second, and that gain is counted. One that runs out of steps may have up to 50 meV left. The size correction (after Kumagai and Oba) uses a static permittivity of 10.0 to 11.0 by axis.", "Where Cu has a partly filled d or f shell, its levels are less sure, since r²SCAN misplaces such a shell.", "The remaining notes are on the crystal's structure and ground state.", "r²SCAN puts Cu's and Ag's filled d levels too high, so such a compound's gap is typically 0.6 to 1.1 eV too narrow, and can close."], "caution": "Some of these results are doubtful; see the notes after them.", "values": {"host_band_gap_eV": 1.57, "stable_charges": null, "transition_levels": [{"charges": "0/-1", "above_valence_band_eV": null, "below_conduction_band_eV": null}, {"charges": "-1/-2", "above_valence_band_eV": null, "below_conduction_band_eV": null}], "formation_energy_with_fermi_level_at_valence_band_top_eV": {"0": null, "-1": null, "-2": null, "-3": 5.07}, "formation_energy_with_fermi_level_in_mid_gap_eV": null, "growth_for_these_energies": {"favours_the_defect": "most", "chemical_potentials_from_elements_at_0_K_eV": {"Cu": 0.0, "Si": -0.42}, "in_equilibrium_with": ["solid Cu₃SiSe₄ from OQMD", "solid CdSe from the Materials Project"]}, "opposite_growth": {"chemical_potentials_from_elements_at_0_K_eV": {"Cu": -0.03, "Si": -0.28}, "in_equilibrium_with": ["solid Cu₄Si from our own calculations", "solid SiSe₂ from the Materials Project", "solid Cd₄SiSe₆ from the Materials Project"], "adds_to_formation_energy_eV": 0.18}, "unpaired_electrons": {"0": 1, "-1": 2, "-2": 1}}, "structure": {"cell": {"a": 8.016, "b": 6.809, "c": 6.569}, "sites": [["Cu", "4b", 0.2521, 0.1755, 0], ["Cd", "2a", 0, 0.6514, 0.0052], ["Si", "2a", 0, 0.3218, 0.5073], ["Se", "2a", 0, 0.2924, 0.1576], ["Se", "2a", 0, 0.6474, 0.6003], ["Se", "4b", 0.2277, 0.1572, 0.635]], "relaxed_in": "r²SCAN", "starting_structure": "a calculated one from the Materials Project"}, "ground_state": {"method": "r²SCAN", "program": "our DFT code", "energy_above_hull_meV_per_atom": 0, "magnetic_order": "none"}, "notes_on_the_results": {"notes": ["Aligned by the mean electrostatic potential, HSE06's valence-band top lies 0.62 eV below r²SCAN's, and its conduction-band bottom 0.15 eV above r²SCAN's, whose gap is 0.80 eV with the supercell's settings. Unless it is said below, a deep level stays put while those edges move, so its depth changes by that edge's shift.", "It isn't clear whether one of its orbitals shifts with a band edge from r²SCAN to HSE06, which leaves its donor level (between 1.20 and 1.57 eV below the conduction-band bottom) and its acceptor level (between 0.18 and 0.80 eV above the valence-band top) unsettled.", "At a charge of −2, with one unpaired electron and 39% of the atoms' spin on one Cu and one Se, it has 4 Se at 2.35 to 2.39 Å, where Si had 4 Se at 2.30 Å. At a charge of −1, with two unpaired electrons, it has 4 Se at 2.35 to 2.38 Å, where Si had 4 Se at 2.30 Å. At a charge of 0, with one unpaired electron and 52% of the atoms' spin on three Cu and two Se, it has 4 Se at 2.33 to 2.37 Å, where Si had 4 Se at 2.30 Å.", "At a charge of −1 the defect can capture a hole from the valence-band top, which frees 0.80 eV. Its luminescence isn't settled, since its level (0/−1) turns on whether one of its orbitals moves with a band edge, which is in doubt, so these numbers are only for information. The atoms then move, by 0.9 amu^½ Å in mass-weighted distance, and give 0.06 eV to phonons, so the emission peaks at 0.74 eV. Of that relaxation, 0.04 eV is the correction for the cell's size, mostly for the ions' polarisation beyond it. The motion and its forces are only those within the cell. They relax too little within the cell for the phonons' energy to be told from noise, but by a classical estimate the band is 0.13 eV wide at half its height at 300 K. As it came, that energy is 26 meV, for a Huang–Rhys factor of 2.3, which is only for information. The two states' parabolas cross 2.4 eV up, which is the classical barrier to capture without light. Any error in HSE06's gap passes into these energies.", "This method gives each carrier all of its band edge's move from r²SCAN to HSE06, or none of it, though a carrier may really take a part. Carriers that several atoms near the defect share are given none, which may leave the calculated state too low at a charge of +3, +2, +1, 0, −1 and −2. Carriers in a wide orbital are given all of it, which raises the calculated state by 2.5 eV at a charge of +3, 1.9 eV at +2 and 0.6 eV at +1, and may be too much. So the energy at a charge of +3, +2, +1, 0, −1 or −2 turns on that, and isn't settled. That leaves the list of stable charges, the formation energy in mid-gap and the levels (0/−1) and (−1/−2) unsettled.", "The closed shell at a charge of −3 didn't come out stable, but may be, since in r²SCAN the size correction and the valence-band top's move to HSE06's come to over two thirds of its level's height.", "These numbers aren't settled, and are only for information. The charges that came out stable are 0, −1 and −2. With the Fermi level at the valence-band top, the formation energy came out at 3.23 eV at a charge of +3, 2.39 eV at +2, 1.35 eV at +1, 1.10 eV at 0, 1.90 eV at −1 and 3.19 eV at −2. Counted from the valence-band top, the runs put the level (0/−1) at 0.80 eV and the level (−1/−2) at 1.30 eV. In mid-gap the formation energy came out at 1.10 eV.", "The size correction reaches 1.8 eV, so the energy at a charge of −3 is less sure. Each charge's spin was chosen in PBEsol, at a k-point that splits degenerate levels, so a higher one may be the true one. Only the nearest neighbours are listed, so longer bonds may be left out."]}, "run_times": {"this_property": ["Our DFT code, r²SCAN single point (16 atoms, 36 k-points): 22 s on 4 vCPUs (AMD EPYC).", "Our DFT code, HSE06 single point with band energies (16 atoms, 54 k-points, bands at 1 k-point): 3.5 min on 16 vCPUs (AMD EPYC).", "Our DFT code, r²SCAN single point with band energies (16 atoms, 54 k-points, bands at 4 k-points): 33 s on 4 vCPUs (AMD EPYC).", "Our DFT code, r²SCAN DFPT Γ-point phonons, permittivity and Born charges with their ground state (16 atoms, 120 k-points, further k-points of its own for the field's response): 5.0 min on 16 vCPUs (AMD EPYC).", "pydefect, finite-size charge corrections, 23 runs: 2 to 3 s each on 4 vCPUs, summing to 49 s.", "Its runs, timed or not, include those on the perfect crystal, and any on an element, but not those behind its hull of competing phases."]}}